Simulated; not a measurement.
{"formula": "La5Ag2Sn", "space_group": "I4/mcm", "property": "relaxed structure and formation energy", "method": {"name": "r²SCAN", "program": "dft", "known_error": "On alloys and other crystals with few anions or none in our tests, it missed measured formation enthalpies by 0.05 eV per atom and volumes by 1.5% on average. Its competing phases and elements may have used any of our builds. Put on one zero, their energies agreed within 0.13 meV per atom in nine of ten, but about one magnetic run in fifty ended in another state."}, "notes": ["A learned potential took the relaxation's first steps, and DFT finished it. No distortion of lower symmetry was looked for, except any that an order of spins or orbitals brings, so the crystal may be unstable against one.", "The values with spin–orbit coupling rest on a further run, with no atom moved and the spins started along c. All the others leave it out.", "The hull is built from a list of measured and predicted phases of these elements, in the same method. Most of those were relaxed by a learned potential and then loosely by DFT, which in a few left the potential's cell as it was.", "In our tests the cohesive energies of 22 transition metals missed by 0.4 eV per atom on average, and a compound carries its elements' errors in proportion.", "The states at the Fermi level are averaged over about 0.1 eV.", "A label such as La1 counts that element's sites, in the structure's order.", "The formation energy is relative to double hcp La, fcc Ag and grey Sn.", "Our list of phases has no other structure of this formula, so none was compared.", "r²SCAN puts grey tin, the reference for Sn, about 0.1 eV per atom too far below white tin, the metal (against the real difference in Mehl et al., arXiv:2010.07168). So a metal's formation energy can be about 0.1 eV too high for each Sn atom, as our fit to measured intermetallics also finds, with a wide scatter. That changes its energy above the hull only where elemental Sn is a competing phase."], "caution": "Some of these results are doubtful; see the notes after them.", "values": {"formation_energy_eV_per_atom": -0.401, "energy_above_hull_meV_per_atom": 12, "cohesive_energy_eV_per_atom": 3.98, "band_gap_eV": 0.0, "states_at_fermi_level_per_eV_per_atom": 1.0, "unenhanced_sommerfeld_coefficient_mJ_per_K2_per_mol_of_atoms": 2.37, "density_g_per_cm3": 6.81, "volume_Å3_per_atom": 31.36, "magnetic_order": "ferromagnetic", "kind_of_order_is_decided_in_this_method": true, "net_moment_μB_per_formula_unit": 1.13, "formation_energy_with_spin_orbit_eV_per_atom": -0.404, "band_gap_with_spin_orbit_eV": 0.0, "dimensions_of_bonding": 3, "is_polar": false, "nearest_neighbours_Å": {"Ag–Ag": 3.11, "La–Ag": 3.22, "La–Sn": 3.43}, "neighbours": {"La1": "4 Ag at 3.36 Å, 2 Sn at 3.43 Å and 8 La at 3.81 Å", "La2": "3 Ag (2 at 3.22 and 1 at 3.28 Å), 2 Sn at 3.50 Å and 6 La at 3.53 to 3.88 Å", "Ag": "1 Ag at 3.11 Å and 8 La (4 at 3.22, 2 at 3.28 and 2 at 3.36 Å)", "Sn": "10 La (2 at 3.43 and 8 at 3.50 Å)"}, "lowest_mixture_of_other_formulas": [{"formula": "La2Ag", "space_group": "Pnma", "share_of_atoms": 0.5, "formation_energy_eV_per_atom": -0.181, "structure_is_by_analogy": true}, {"formula": "La5Sn3", "space_group": "I4/mcm", "share_of_atoms": 0.333, "formation_energy_eV_per_atom": -0.832, "structure_is_from": "the Materials Project"}, {"formula": "LaAg", "space_group": "Pnma", "share_of_atoms": 0.167, "formation_energy_eV_per_atom": -0.268, "structure_is_by_analogy": true}], "energy_above_that_mixture_meV_per_atom": 12}, "structure": {"cell": {"a": 8.547, "c": 13.738}, "sites": [["La", "4c", 0, 0, 0], ["La", "16l", 0.1594, 0.6594, 0.1493], ["Ag", "8h", 0.3713, 0.8713, 0], ["Sn", "4a", 0, 0, 0.25]], "relaxed_in": "r²SCAN", "before_relaxation": {"source": "a calculated one from the Alexandria database", "space_group": "I4/mcm", "cell": {"a": 8.553, "c": 13.659}, "sites": [["La", "4c", 0, 0, 0], ["La", "16l", 0.1595, 0.6595, 0.1497], ["Ag", "8h", 0.3707, 0.8707, 0], ["Sn", "4a", 0, 0, 0.25]]}}, "notes_on_the_results": {"notes": ["DFT often gives a metal weak moments that the real one lacks, so this one's may not be real.", "Its states at the Fermi level have no value with spin–orbit coupling, since the ground state and the further runs with it and without it don't all have the same net moment, which may or may not be the coupling's doing."]}, "run_times": {"relaxation_and_ground_state": ["The learned potential PET-MAD, first guess at the structure, which DFT may not use (16 atoms): 11 s on 4 vCPUs (Intel Xeon).", "r²SCAN single point, 5 runs (16 atoms): from 20 s (75 k-points, light settings) to 2.3 min (75 k-points, spin-polarised, light settings) on 4 vCPUs (Intel Xeon), summing to 6.5 min.", "r²SCAN single point, 5 runs (16 atoms): from 9 s (200 k-points) to 94 s (200 k-points, spin-polarised) on 16 vCPUs, summing to 4.1 min.", "r²SCAN relaxation (16 atoms, 75 k-points, spin-polarised, 6 steps): 32 s on 16 vCPUs (AMD EPYC).", "r²SCAN single point with band energies (16 atoms, 200 k-points, bands at 61 k-points, spin-polarised): 75 s on 16 vCPUs (Intel Xeon).", "r²SCAN single point with density of states (16 atoms, 75 k-points, 600-point k-mesh for the density of states, spin-polarised): 51 s on 16 vCPUs (Intel Xeon).", "r²SCAN+SOC single point with density of states (16 atoms, 75 k-points, 600-point k-mesh for the density of states): 4.0 min on 16 vCPUs (Intel Xeon).", "Together these used 3.3 vCPU-hours."]}}